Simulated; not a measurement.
{"formula": "CaMgB14", "space_group": "Imma", "property": "surface energy and band edges", "of": {"face": "(1 1 0)", "termination": "half a plane of Mg, with 2 B at 0.47 Å beneath it as cut"}, "method": {"name": "r²SCAN on a slab, with HSE06 for the band edges that are marked so", "program": "dft", "known_error": "In our tests on ten faces, ionisation energies were on average 0.4 eV off in HSE06 and 0.8 in r²SCAN, and up to 1.1 and 1.7 too low (MgO), and seven faces' affinities 0.3 and 0.4 eV off on average, and up to 0.9 and 1.2; the surface energy is untested."}, "notes": ["The band edges are the crystal's own, and leave out the face's states in the gap.", "The cut leaves half of one plane on each side, and a face that ends in a whole plane can have very different values.", "The slab is bare and stoichiometric. A learned potential (PET-OMat) chose its cut and starting positions, from which r²SCAN relaxed it, with its middle held. A reconstruction may have been missed.", "The remaining notes are on the crystal's structure and ground state.", "The gap in r²SCAN is typically 20 to 30% too narrow, by our tests."], "caution": "Some of these results are doubtful; see the notes after them.", "values": {"surface_energy_J_per_m2": 2.92, "ionisation_energy_eV": 5.05, "electron_affinity_eV": 3.76, "ionisation_energy_hse06_eV": 5.35, "electron_affinity_hse06_eV": 3.58, "gap_at_face_eV": 0.18, "filled_surface_states_above_valence_top_eV": 0.79, "empty_surface_states_below_conduction_bottom_eV": 0.32, "tensile_surface_stress_averaged_over_directions_N_per_m": 0.6, "outer_atoms_move_out_from_slab_middle_A": {"Mg": 0.19}}, "structure": {"cell": {"a": 5.929, "b": 10.632, "c": 8.256}, "sites": [["Ca", "4e", 0, 0.25, 0.6395], ["Mg", "4c", 0.25, 0.25, 0.25], ["B", "8h", 0, 0.0829, 0.1716], ["B", "8h", 0, 0.1374, 0.3763], ["B", "8h", 0, 0.1654, 0.973], ["B", "16j", 0.158, 0.0599, 0.8392], ["B", "16j", 0.2482, 0.0772, 0.0455]], "relaxed_in": "r²SCAN", "starting_structure": "a calculated one from the Alexandria database", "slab": {"atoms": 192, "thickness_A": 15.5, "surface_cell": {"a": 7.35, "b": 13.8, "gamma": 98.0}}}, "ground_state": {"method": "r²SCAN", "program": "dft", "energy_above_hull_meV_per_atom": 22, "magnetic_order": "none"}, "notes_on_the_results": {"notes": ["The surface stress isn't converged with thickness: a thinner slab gives 0.3 N/m.", "The cut breaks 23.9 B–B (1.75 to 1.87 Å), 11.9 Ca–B (2.77 to 2.87 Å) and 11.9 Mg–B (2.17 to 2.50 Å) bonds per nm², for the two new faces together."]}, "run_times": {"this_property": ["The learned potential PET-OMat, first guess at the structure, which DFT may not use (32 atoms): 7 s on 4 vCPUs (AMD EPYC).", "The learned potential PET-OMat, screening and relaxations of candidate slabs, 4 runs: from 2.2 min (at most 200 atoms, 1 face) to 12 min (at most 128 atoms, 12 faces) on 16 vCPUs (AMD EPYC), summing to 20 min.", "r²SCAN single point, 15 runs: from 13 s (64 atoms, 16 k-points, cell with vacuum) to 2.2 min (192 atoms, 12 k-points, cell with vacuum) on 16 vCPUs, summing to 10 min.", "r²SCAN single point, 2 runs: 12 s (32 atoms, 60 k-points) and 24 s (64 atoms, 6 k-points, cell with vacuum) on 4 vCPUs (Intel Xeon).", "r²SCAN relaxation in a fixed cell, 9 runs (cell with vacuum): from 18 s (64 atoms, 6 k-points, 5 steps) to 2.2 min (96 atoms, 49 k-points, 9 steps) on 16 vCPUs, summing to 7.9 min.", "r²SCAN single point with band energies, 3 runs (cell with vacuum): from 49 s (96 atoms, 20 k-points, bands at 22 k-points) to 2.1 min (192 atoms, 12 k-points, bands at 17 k-points) on 16 vCPUs, summing to 4.1 min.", "r²SCAN single point with band energies, 2 runs (32 atoms, bands at 1 k-point): 6 s (32 k-points) and 8 s (75 k-points) on 4 vCPUs (Intel Xeon).", "HSE06 single point with band energies (32 atoms, 75 k-points, bands at 5 k-points): 30 s on 16 vCPUs (Intel Xeon).", "HSE06 single point, 4 runs (cell with vacuum): from 86 s (64 atoms, 16 k-points) to 3.0 min (128 atoms, 6 k-points) on 16 vCPUs, summing to 8.6 min.", "Together these used 14 vCPU-hours.", "These runs were for 4 cuts of its faces together."]}}